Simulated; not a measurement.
{"formula": "Li2CuCdF6", "space_group": "C2/c", "property": "Bader charges", "method": {"name": "r²SCAN+U (U = 3 eV on Cu), with Bader's analysis of the density", "program": "our DFT code", "known_error": "In our tests on over 100 crystals, our DFT code's and VASP's mean charges of an element differed by 0.01 e in the median, and by about 0.3 e at most, in perchlorates, where our DFT code's match a calculation with all the electrons."}, "notes": ["Sites are numbered by element in the order of the structure's list, and are given only where an element's atoms differ by 0.05 e or more.", "A Bader charge is not an oxidation state: in a salt it's usually smaller, and in an alloy it also counts how the atoms share the space.", "Our own script averages the atoms' charges, and gives any maximum of the density on a bond between two like atoms of a non-metal or metalloid to those atoms.", "The remaining notes are on the crystal's structure and ground state.", "In our tests on five chlorides and bromides, the gap in r²SCAN with a U was up to 1.5 eV too narrow. We have tested no fluoride, whose gap may be several eV too narrow.", "r²SCAN+U can choose the wrong magnetic order, or give one to a crystal that really has none."], "caution": "The crystal's structure or ground state is in some doubt; see the notes after the results.", "values": {"mean_charges_e": {"Li": 0.91, "Cu": 1.44, "Cd": 1.5, "F": -0.8}, "charges_of_unlike_sites_e": {"F1": -0.76, "F2": -0.79, "F3": -0.83}, "mean_basin_volumes_Å3": {"Li": 3.0, "Cu": 9.4, "Cd": 14.2, "F": 15.1}}, "structure": {"cell": {"a": 9.588, "b": 9.285, "c": 5.484, "beta": 100.24}, "sites": [["Li", "8f", 0.1881, 0.079, 0.3023], ["Cu", "4e", 0, 0.7962, 0.25], ["Cd", "4e", 0, 0.3961, 0.25], ["F", "8f", 0.103, 0.2194, 0.0765], ["F", "8f", 0.1141, 0.4078, 0.639], ["F", "8f", 0.1491, 0.0899, 0.6236]], "relaxed_in": "r²SCAN+U (U = 3 eV on Cu)", "starting_structure": "a calculated one from the Alexandria database"}, "ground_state": {"method": "r²SCAN+U", "program": "our DFT code", "energy_above_hull_meV_per_atom": 66, "magnetic_order": "ferromagnetic", "kind_of_order_is_decided_in_this_method": false}, "notes_on_the_results": {"notes": ["The remaining notes are on the crystal's structure and ground state.", "The magnetic order is undecided, since the lowest states are too close to rank with confidence.", "The gap depends on the order: in r²SCAN+U and on the same k-points, another state, with opposed spins and no net moment, has a gap that is 0.08 eV wider."]}, "run_times": {"this_property": ["Our DFT code, r²SCAN+U single point with Bader charges (20 atoms, 180 k-points, spin-polarised): 44 s on 16 vCPUs (Intel Xeon)."]}}